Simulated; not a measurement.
{"formula": "Cs2NiU3O12", "space_group": "R-3m", "property": "refractive index and optical absorption", "method": {"name": "r²SCAN+U by independent particles, moved to HSE06's gap, without excitons, local fields, phonons or spin–orbit coupling", "program": "dft", "known_error": "In our test on pyrite, in which so large a shift was set by d levels, this method put the edge of absorption over 1 eV too high."}, "notes": ["The onsets share the error of HSE06's gap. In our three tests on gaps that end in an empty f level, HSE06 without spin–orbit coupling lay 0 to 1.1 eV above the measured optical gap.", "Coordinates of k are in the reciprocal axes of the conventional cell.", "The remaining notes are on the crystal's structure and ground state.", "In our tests on UO₂, CeO₂ and CeF₃, the gap in r²SCAN+U was about 1 to 3 eV too narrow (against the measured gaps in Chen and Kaltsoyannis, J. Phys. Chem. C 126, 11426, 2022; Lukens et al., Chemical Science, 2023; and Itoh et al., Journal of Luminescence, 2009).", "With spin–orbit coupling a gap in r²SCAN+U is usually too narrow, so it needn't be nearer the real one than the gap without."], "caution": "Some of these results are doubtful; see the notes after them.", "values": {"refractive_index_at_long_wavelengths": 2.27, "electronic_permittivity": 5.14, "refractive_index_at_589_nm": 2.52, "refractive_index_at_589_nm_by_polarisation": {"across c": 2.41, "along c": 2.72}, "birefringence_at_long_wavelengths": 0.181, "birefringence_at_589_nm": 0.316, "abbe_number": null, "onset_of_direct_absorption_at_1_per_μm_eV": 2.39, "onset_above_band_gap_eV": 0.1, "onset_of_direct_absorption_at_10_per_μm_eV": 2.64, "direct_absorption_at_589_nm_per_μm": 0, "efficiency_of_an_ideal_solar_cell_0.5_μm_thick_by_direct_absorption_percent": 13.8}, "structure": {"cell": {"a": 7.832, "c": 17.339}, "sites": [["Cs", "6c", 0, 0, 0.3718], ["Ni", "3a", 0, 0, 0], ["U", "9d", 0.5, 0, 0.5], ["O", "18h", 0.1131, 0.8869, 0.9395], ["O", "18h", 0.1273, 0.8727, 0.1996]], "relaxed_in": "r²SCAN+U (U = 2.4 eV on Ni and 1 eV on uranium)", "starting_structure": "a calculated one from the Alexandria database"}, "ground_state": {"method": "r²SCAN+U", "program": "dft", "energy_above_hull_meV_per_atom": 67, "magnetic_order": "none"}, "notes_on_the_results": {"notes": ["The shift to HSE06's gap, of 1.02 eV, is probably set by d or f levels. It would then be false for the other transitions, and this spectrum far from the real one.", "Every transition is moved up by 1.02 eV, which makes the least direct gap 2.38 eV, as in HSE06. The band gap in HSE06 is 2.29 eV, and without phonons nothing is absorbed between the two.", "The transition across r²SCAN+U's least direct gap, at a point near k = (0.33, 0, 0), is forbidden or nearly so: its Kane energy 2|p|²/m is under 0.01 eV. The first transition at that point whose mean Kane energy is 1 eV or more lies 3.04 eV higher.", "The polarisations' onsets lie close together: their spread, from where one reaches 1 per μm to where all do, is 0.05 eV.", "Up to 9 eV, the mean ε₂, smoothed by 0.1 eV, has peaks of 4.5 at 2.9 eV, 5.5 at 4.5 eV, 4.3 at 6.7 eV and 3.8 at 7.5 eV.", "The mean index rises by 0.4696 from 656 to 486 nm, for an Abbe number of 3.2, which doesn't count, since the crystal absorbs at or near those wavelengths.", "Sunlight (AM1.5G) offers 9.1 mA/cm² above the band gap of 2.29 eV, of which a film 500 nm thick on a mirror, with no reflection at its front, absorbs 7.6 by direct transitions. With only the radiative loss of a perfect absorber with that gap, a film's efficiency would be 13.8%.", "With an empty 5f shell, the real absorption can begin far under HSE06's gap. UO₃'s begins about 1 eV under it (Wei et al., Chem. Sci. 16, 6744, 2025), and uranyl salts absorb from 2.5 eV (Skrodzki et al., Sci. Rep. 8, 11629, 2018), though our HSE06 gives UO₂F₂ a gap of 5.0 eV. If p, d or f levels of uranium form a band edge, spin–orbit coupling mixes them, which can brighten a weak or forbidden transition, though not one that parity forbids. r²SCAN+U misplaces the f levels of uranium, so the transitions from or to them are unreliable.", "Spin–orbit coupling, which is left out, narrows the least direct gap by 0.19 eV, and may move the onsets by as much.", "If this gap lies between the filled and the empty d levels of Ni, HSE06 may overstate it, since in pyrite it sets such levels over 1 eV farther apart than GW does (Zhang and Jiang, 2021, Front. Chem. 9, 747972). The onsets would then be too high, and the index too low."]}, "run_times": {"this_property": ["HSE06 single point with band energies (18 atoms, 4×4×4 k-mesh, bands at 1 k-point): 3.5 min on 16 vCPUs (Intel Xeon).", "r²SCAN+U single point with independent-particle optics, 2 runs (18 atoms, 5×5×5 k-mesh): 57 s (1 k-point for the optics, 66 empty bands) and 14 min (103 empty bands, k·p interpolation between the k-points) on 4 vCPUs (Intel Xeon).", "Together these used 1.9 vCPU-hours."]}}